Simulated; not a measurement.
{"material": "Im-3m Ta(100) on I4/mcm Hf₂Si(001)", "family": "joints between two conductors", "design": {"substrate": "Hf2Si", "film": "Ta", "fit": 1}, "method": "One abrupt interface between two stoichiometric slabs in vacuum, at 0 K, with the film strained to the substrate. Indices are on the axes of each space group's standard setting. Each crystal was relaxed beforehand in r²SCAN+rVV10 in VASP. The learned potential PET-MAD ranked its faces and endings, and with D3 chose the arrangement, and but for magnetic metals and some other magnets set the film's thinning and inner displacements and each slab's far face, which DFT holds as they are. r²SCAN+rVV10 in our DFT code (PAW, 480 eV, dipole correction) relaxed up to 6 Å on each side of the interface, and the same atoms of each slab alone, for up to three pairs of endings. The values are those of the pair with the highest work of separation less the cost of its two cuts, which is the potential's less what the bare slabs gain in DFT.", "check_against_measurements": {"summary": "The works were compared with published values for 30 pairs. The 6 pairs of solid elements, whose values rest on estimated surface energies, were 0.27 J/m² off (root mean square), but the 24 of a metal on a carbide, nitride or boride, mostly measured as liquid drops and then raised by 28% (the median by which the solid metals' calculated surface energies exceed their liquids' measured surface tensions), were 1.3 J/m² too high on average, and their differences hardly beat predicting none (1.15 against 1.26 J/m²). The work functions of 41 faces, nearly all of elements, were 0.31 eV off, and 0.11 eV too low on average. Works between other compounds, and the distance, are unchecked. About a fifth of the library was added after this comparison: most of its magnets, ordered alloys and semimetals, every crystal of over 24 atoms, and those with Pr, Nd or a noble gas.", "properties": {"work of separation": {"bar": "missed, with an error in a change of 1.18 J/m², against a bar of 0.45 and 1.44 for predicting no change", "least_change_taken_as_resolved": "1.45 J/m²"}, "contact potential": {"bar": "missed, with an error in a change of 0.41 eV, against a bar of 0.30 and 0.82 for predicting no change", "least_change_taken_as_resolved": "0.45 eV"}}}, "warnings": ["Nothing tests whether the two crystals would react, or whether this interface could be grown. Other faces, endings or oxygen contents can give very different values."], "substrate": {"formula": "Hf2Si", "space_group": "I4/mcm", "lattice_lengths_A": [6.538, 6.538, 5.157], "face": "(001)", "cells_in_the_ending": 1, "outer_planes_before_relaxing": "Si₂, Hf₄ at 1.3 Å, Si₂ at 2.6 Å", "bare_work_function_eV": 4.84}, "film": {"formula": "Ta", "space_group": "Im-3m", "lattice_lengths_A": [3.294, 3.294, 3.294], "face": "(100)", "cells_in_the_ending": 1, "outer_planes_before_relaxing": "Ta, Ta at 1.6 Å", "note": "The lattice lengths are the unstrained crystal's, and the bare levels the strained film's.", "bare_work_function_eV": 4.0}, "fit": "4 cells of Ta(100) on 1 of Hf₂Si(001), with [010] along [100], in 42.7 Å² and 58 atoms; the film is strained by −0.8% and −0.8% in the plane and +1.2% along its normal", "values": {"work_of_separation_J_per_m2": 4.84, "shortest_distance_across_A": 2.61, "contact_potential_eV": -0.84}, "standard_errors": {}, "definitions": {"work_of_separation_J_per_m2": "The energy to part the interface into two relaxed slabs, with the film still strained.", "shortest_distance_across_A": "The shortest distance between an atom of the substrate and one of the film.", "contact_potential_eV": "The film's work function less the substrate's, on the bare faces that join."}, "search": ["the learned potential PET-MAD, with D3's dispersion, relaxed 30 placings of 3 pairs of endings, and has a work of separation of 4.95 J/m² for this one", "Hf₂Si ends, before relaxing and in one cell of its face, in Si₂, Hf₄ at 1.3 Å, Si₂ at 2.6 Å"], "other_endings": ["in the same DFT with Hf₂Si ending in Hf₄, Si₂ at 1.3 Å, Hf₄ at 2.6 Å, which ranks 0.65 J/m² behind: contact potential −0.35 eV and work of separation 4.19 J/m² (its joined cell's furthest atom, of Hf, moved 0.63 Å)", "in the same DFT with Hf₂Si ending in Si, Hf₄ at 1.3 Å, Si₂ at 2.6 Å, which ranks 0.98 J/m² behind: contact potential −0.43 eV and work of separation 3.84 J/m² (its joined cell's furthest atom, of Ta, moved 0.44 Å)"], "bonding": "shortest distance across 2.61 Å (Ta–Si, the film's atom first); contacts within 1.17 times their covalent radii and 0.7 Å of both atoms' shortest: Ta–Si 23.4 per nm² at 2.61–2.84 Å, Ta–Hf 9.4 per nm² at 2.84 Å", "structure": {"cell_A": [[6.538, 0.0, 0.0], [0.0, 6.538, 0.0], [0.0, 0.0, 35.84]], "symbols": "Hf Hf Hf Hf Si Si Hf Hf Hf Hf Si Si Hf Hf Hf Hf Si Si Hf Hf Hf Hf Si Si Hf Hf Hf Hf Si Si Ta Ta Ta Ta Ta Ta Ta Ta Ta Ta Ta Ta Ta Ta Ta Ta Ta Ta Ta Ta Ta Ta Ta Ta Ta Ta Ta Ta", "substrate_atoms": 30, "positions_from_the_learned_potential_A": [[2.21, 5.48, 6.6], [4.33, 1.06, 6.59], [1.06, 2.21, 6.59], [5.47, 4.33, 6.59], [3.27, 3.27, 7.81], [6.54, 0.0, 7.81], [5.51, 2.24, 9.07], [1.03, 4.3, 9.07], [4.3, 5.51, 9.07], [2.24, 1.03, 9.07], [0.0, 0.0, 10.38], [3.27, 3.27, 10.38], [2.25, 5.52, 11.68], [4.29, 1.02, 11.68], [1.02, 2.25, 11.68], [5.52, 4.29, 11.68], [3.27, 3.27, 12.97], [0.0, 0.0, 12.97], [5.52, 2.25, 14.24], [1.02, 4.29, 14.24], [4.29, 5.52, 14.24], [2.25, 1.02, 14.24], [0.0, 6.54, 15.51], [3.27, 3.27, 15.51], [2.24, 5.52, 16.81], [4.29, 1.02, 16.81], [1.02, 2.24, 16.81], [5.51, 4.29, 16.81], [3.27, 3.27, 18.17], [6.53, 0.0, 18.17], [4.9, 4.91, 29.25], [6.53, 3.27, 27.79], [4.9, 4.91, 26.11], [0.0, 3.28, 24.42], [4.87, 4.94, 22.78], [6.53, 3.27, 21.21], [4.52, 5.28, 19.3], [1.63, 4.91, 29.25], [3.27, 3.27, 27.79], [1.63, 4.91, 26.11], [3.27, 3.28, 24.42], [1.6, 4.88, 22.78], [3.27, 3.27, 21.04], [1.26, 4.53, 19.3], [4.9, 1.64, 29.25], [6.53, 0.0, 27.79], [4.9, 1.64, 26.11], [0.0, 0.01, 24.42], [4.93, 1.67, 22.78], [6.53, 0.0, 21.05], [5.27, 2.01, 19.3], [1.63, 1.64, 29.25], [3.27, 0.0, 27.79], [1.63, 1.64, 26.11], [3.27, 0.01, 24.42], [1.67, 1.61, 22.78], [3.27, 0.0, 21.21], [2.01, 1.26, 19.3]], "relaxed_positions_A": [[2.21, 5.48, 6.6], [4.33, 1.06, 6.59], [1.06, 2.21, 6.59], [5.47, 4.33, 6.59], [3.27, 3.27, 7.81], [6.54, 0.0, 7.81], [5.51, 2.24, 9.07], [1.03, 4.3, 9.07], [4.3, 5.51, 9.07], [2.24, 1.03, 9.07], [0.0, 0.0, 10.38], [3.27, 3.27, 10.38], [2.25, 5.52, 11.68], [4.29, 1.02, 11.68], [1.02, 2.25, 11.68], [5.52, 4.29, 11.68], [3.27, 3.27, 12.96], [0.0, 0.0, 12.96], [5.51, 2.24, 14.24], [1.03, 4.3, 14.24], [4.3, 5.51, 14.24], [2.24, 1.03, 14.24], [-0.0, 6.54, 15.53], [3.27, 3.27, 15.53], [2.24, 5.51, 16.84], [4.3, 1.03, 16.84], [1.03, 2.24, 16.84], [5.51, 4.3, 16.84], [3.27, 3.27, 18.22], [6.54, 0.0, 18.23], [4.9, 4.9, 29.25], [6.53, 3.27, 27.78], [4.9, 4.9, 26.11], [-0.0, 3.27, 24.41], [4.88, 4.92, 22.77], [6.54, 3.27, 21.21], [4.56, 5.25, 19.34], [1.63, 4.9, 29.25], [3.26, 3.27, 27.78], [1.63, 4.9, 26.11], [3.27, 3.27, 24.41], [1.62, 4.89, 22.77], [3.27, 3.27, 21.06], [1.29, 4.56, 19.34], [4.9, 1.63, 29.25], [6.53, -0.0, 27.78], [4.9, 1.63, 26.11], [-0.0, 0.0, 24.41], [4.92, 1.65, 22.77], [6.54, 0.0, 21.06], [5.24, 1.97, 19.34], [1.63, 1.63, 29.25], [3.26, -0.0, 27.78], [1.63, 1.63, 26.11], [3.27, 0.0, 24.41], [1.65, 1.62, 22.77], [3.27, 0.0, 21.21], [1.98, 1.29, 19.34]], "largest_force_eV_per_A": 0.019}, "run_times": ["structure search with the learned potential PET-MAD and D3 (58 atoms): 121 s on 16 vCPUs (AMD EPYC).", "r²SCAN+rVV10 relaxation of a slab in our DFT code, 7 runs (28 to 58 atoms): 29 to 497 s each on 16 vCPUs (AMD EPYC, Intel Xeon).", "r²SCAN+rVV10 single point of a slab in our DFT code, 7 runs (28 to 58 atoms): 21 to 329 s each on 16 vCPUs (AMD EPYC, Intel Xeon)."]}